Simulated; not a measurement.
{"material": "Gd₅Si₃ on GaN(0001)", "family": "contacts to nitride semiconductors", "design": {"semiconductor": "GaN", "face": "(0001)", "contact": "Gd5Si3"}, "name": "Gd₅Si₃ on GaN(0001)", "semiconductor": "GaN", "semiconductor_face": "(0001)", "contact": "Gd5Si3", "contact_structure": "relaxed from COD 1533596", "contact_space_group": "P6_3/mcm", "spin": "none, so any magnetic order is left out", "terminating_element": null, "segregated_element": null, "method": "Periodic cells of alternating semiconductor and contact, each with two interfaces and its own orientation of the contact, which takes the strain. The learned potential PET-MAD chose each cell's endings and arrangement. Our DFT code then relaxed all but the semiconductor's middle in r²SCAN (PAW, 480 eV). A barrier joins r²SCAN's Fermi level to the bulk's HSE06 band edges through the electrostatic potential in that middle, with spin–orbit coupling in the valence edge. It is the named face's, and the interface energy is the mean of that face's and the opposite one's. The interface energy is against the bulk semiconductor and the strained contact, whose strain energy is the learned potential's, at the chemical potentials given, which are in the middle of any range that is left free, and against the pure element for any added atoms. That with no reservoir has each cell at the potentials that favour it least, of those that the two crystals allow. A relaxation has settled once its forces are under 0.12 eV/Å and the next step promises under 0.03 eV, or once they are under 0.35 eV/Å and two steps have gained under 0.03 eV.", "check_against_measurements": {"summary": "This method failed its comparison with measurements on such contacts. Against published electron barriers of 13 contacts on GaN and AlN, it was 1.16 eV off (root mean square), though studies of n-type and p-type layers differ by more than that among themselves. Within one study, the difference between two contacts was 1.00 eV off, which is worse than the 0.42 eV of predicting none. AlGaN₂, BN, most compounds and interface energies are unchecked. That comparison came before the search was made to favour stoichiometric faces, and a rerun of most of its cases was still worse than predicting none. The calculated gaps of GaN and AlN are 3.15 and 5.61 eV, against a measured 3.43 (Liu et al., MRS Proceedings) and 6.02 (Physical Review B 82, 075208, 2010). So these values are this method's, and aren't known to be a real contact's.", "properties": {}}, "known_limit": "Where our DFT code holds a lanthanide's 4f shell in the core, it uses pslibrary's PAW files with an added f projector. That projector was set by agreement with VASP, so a repeat in VASP isn't wholly independent.", "notes": ["on this polar face the barrier is rough, as the potential's slope in the semiconductor's middle is followed in a straight line to the face", "the 4f electrons of Gd are held in the core, as for a trivalent atom", "every interface is clean and at 0 K; the search lets the outer 3 to 4 Å of each crystal mix, which for a reactive metal can take up most or all of the contact, as that may be only 11 Å thick", "the search is short and can miss the lowest arrangement, and the barriers have no image lowering or band bending", "the k-mesh is shifted to leave out the zone's centre, so states at a band's very edge aren't sampled; a negative barrier means that the Fermi level lies in the band, and its size is rough", "VASP supplied the band edges' small steps from the k-mesh to the true extrema, and the spin–orbit shift", "the learned potential was given Y in place of Gd", "in choosing the cells, any more or less N than a stoichiometric face has was priced at whichever end of the semiconductor's range of chemical potentials favours it least", "the search could add or remove outer atoms, so the element that meets the contact needn't be the one that usually ends this face"], "caution": "Some of these results are doubtful; see the notes after them.", "electron_barrier_eV": -0.28, "hole_barrier_eV": 3.43, "hse06_band_gap_eV": 3.15, "interface_energy_J_per_m2": 0.17, "interface_energy_with_no_reservoir_J_per_m2": 0.75, "values_are": "means over the cells", "cells_without_a_result": 0, "barrier_standard_error_eV": 0.27, "barrier_standard_error_is": "from the 0.27 eV by which such a contact's cells usually scatter", "chemical_potentials_against_the_elements_eV": {"Ga": -0.65, "N": -0.65, "Gd": -0.61, "Si": -1.01}, "cells": [{"contact_face": "(0001)", "contact_strains_percent": [-1.1, -1.1], "area_angstrom2": 61.6, "formula": "Ga63Gd26N69Si15", "electron_barrier_eV": -0.28, "hole_barrier_eV": 3.43, "interface_energy_J_per_m2": 0.17, "rough_electron_barrier_at_the_opposite_face_eV": 0.64, "k_mesh": [4, 4, 1], "largest_force_eV_per_angstrom": 0.134, "relaxation_settled": true, "thickest_mixed_layer_angstrom": 2.0, "contact_atoms": 41, "contact_atoms_over_3.6_angstrom_from_the_semiconductors": 24, "structure_from_the_learned_potential": {"lattice_angstrom": [[-1.594, 8.284, 0.0], [-6.377, -5.523, 0.0], [2.024, 3.449, 41.092]], "species": ["Si", "Si", "Gd", "Si", "Gd", "Gd", "Si", "Si", "N", "Gd", "Gd", "Gd", "Gd", "N", "N", "N", "N", "N", "N", "N", "Ga", "Ga", "Ga", "Ga", "Ga", "Ga", "Ga", "N", "N", "N", "N", "N", "N", "N", "Ga", "Ga", "Ga", "Ga", "Ga", "Ga", "Ga", "N", "N", "N", "N", "N", "N", "N", "Ga", "Ga", "Ga", "Ga", "Ga", "Ga", "Ga", "N", "N", "N", "N", "N", "N", "N", "Ga", "Ga", "Ga", "Ga", "Ga", "Ga", "Ga", "N", "N", "N", "N", "N", "N", "N", "Ga", "Ga", "Ga", "Ga", "Ga", "Ga", "Ga", "N", "N", "N", "N", "N", "N", "N", "Ga", "Ga", "Ga", "Ga", "Ga", "Ga", "Ga", "N", "N", "N", "N", "N", "N", "N", "Ga", "Ga", "Ga", "Ga", "Ga", "Ga", "Ga", "Ga", "Ga", "N", "N", "Ga", "N", "N", "Ga", "N", "Ga", "N", "Ga", "N", "Ga", "Ga", "Ga", "N", "Ga", "N", "N", "Ga", "N", "N", "Ga", "N", "N", "Ga", "Ga", "Gd", "N", "Gd", "N", "N", "Gd", "N", "Si", "Gd", "N", "Gd", "Gd", "Gd", "Si", "Si", "Si", "Gd", "Gd", "Gd", "Si", "Gd", "Gd", "Si", "Si", "Gd", "Gd", "Gd", "Gd", "Si", "Si", "Gd", "Si", "Gd", "Gd"], "cartesian_positions_angstrom": [[-7.57, -0.957, -16.897], [-5.342, 4.371, -16.388], [-0.078, 2.312, -15.566], [-1.707, 0.085, -15.892], [-2.988, 5.709, -15.089], [-3.788, 2.089, -15.459], [-6.313, -0.092, -15.053], [-5.606, 4.8, -14.026], [-3.914, 1.711, -13.309], [-2.205, 0.532, -12.708], [-6.079, 1.847, -12.72], [-6.067, -1.845, -12.347], [-3.379, 3.708, -12.32], [-1.584, 2.759, -10.962], [-6.318, 0.029, -10.876], [-7.944, 2.703, -10.854], [-3.216, 5.444, -10.73], [-4.859, -2.692, -10.677], [-4.83, 2.794, -10.725], [-3.114, -0.004, -10.696], [-6.392, -3.774, -10.085], [-1.568, 4.665, -10.067], [-1.541, -1.004, -10.076], [-3.22, 1.817, -10.02], [-4.705, -0.85, -10.002], [-4.885, 4.666, -10.011], [-6.409, 1.85, -9.948], [-1.566, 4.6, -8.142], [-6.392, -3.698, -8.144], [-3.182, 1.857, -8.11], [-1.576, -0.934, -8.121], [-4.772, -0.897, -8.086], [-4.799, 4.611, -8.086], [-6.378, 1.837, -8.06], [-3.183, 5.518, -7.462], [-1.582, 2.766, -7.463], [-3.16, 0.0, -7.451], [-4.802, -2.756, -7.457], [-4.776, 2.777, -7.437], [-0.016, 0.001, -7.436], [-6.368, -0.006, -7.425], [-4.789, -2.76, -5.516], [-6.377, -0.0, -5.501], [-3.181, 0.002, -5.514], [-4.779, 2.761, -5.507], [0.0, 0.004, -5.505], [-1.592, 2.764, -5.525], [-3.183, 5.52, -5.52], [-6.378, -3.677, -4.858], [-1.595, 4.601, -4.858], [-4.777, -0.92, -4.861], [-6.375, 1.844, -4.858], [-1.591, -0.923, -4.86], [-3.183, 1.842, -4.861], [-4.782, 4.606, -4.865], [-6.377, -3.682, -2.917], [-1.594, 4.602, -2.917], [-4.783, -0.92, -2.917], [-6.377, 1.841, -2.917], [-1.594, -0.92, -2.917], [-3.188, 1.841, -2.917], [-4.783, 4.602, -2.917], [-4.783, -2.761, -2.277], [-6.377, 0.0, -2.277], [-3.188, 0.0, -2.277], [-4.783, 2.761, -2.277], [0.0, 0.0, -2.277], [-1.594, 2.761, -2.277], [-3.188, 5.522, -2.277], [-4.783, -2.761, -0.32], [-6.377, 0.0, -0.32], [-3.188, 0.0, -0.32], [-4.783, 2.761, -0.32], [0.0, 0.0, -0.32], [-1.594, 2.761, -0.32], [-3.188, 5.522, -0.32], [-6.377, -3.682, 0.32], [-1.594, 4.602, 0.32], [-4.783, -0.92, 0.32], [-6.377, 1.841, 0.32], [-1.594, -0.92, 0.32], [-3.188, 1.841, 0.32], [-4.783, 4.602, 0.32], [-6.377, -3.682, 2.277], [-1.594, 4.602, 2.277], [-4.783, -0.92, 2.277], [-6.377, 1.841, 2.277], [-1.594, -0.92, 2.277], [-3.188, 1.841, 2.277], [-4.783, 4.602, 2.277], [-4.783, -2.761, 2.917], [-6.377, 0.0, 2.917], [-3.188, 0.0, 2.917], [-4.783, 2.761, 2.917], [0.0, 0.0, 2.917], [-1.594, 2.761, 2.917], [-3.188, 5.522, 2.917], [-4.792, -2.782, 4.904], [-6.307, 0.043, 4.844], [-3.179, 0.002, 4.893], [-4.774, 2.757, 4.942], [-0.035, -0.011, 4.95], [-1.616, 2.765, 4.904], [-3.202, 5.511, 4.904], [-6.408, -3.67, 5.525], [-1.577, 4.618, 5.435], [-4.735, -0.94, 5.492], [-6.387, 1.871, 5.439], [-1.646, -0.953, 5.562], [-3.188, 1.814, 5.546], [-4.789, 4.601, 5.543], [-6.677, -0.211, 7.462], [-3.38, -0.044, 8.302], [-4.902, -0.942, 7.502], [-3.278, 1.766, 7.547], [-3.396, 5.514, 8.322], [-6.502, -3.688, 7.504], [-6.492, 1.752, 7.705], [-4.793, 2.788, 8.1], [-4.889, 4.604, 7.523], [-0.215, -0.0, 8.071], [-1.743, 4.545, 8.386], [-4.92, -2.768, 8.145], [-1.78, -0.973, 7.579], [-1.718, 2.618, 8.27], [-6.444, 1.575, 9.766], [-5.108, 4.52, 10.857], [-4.981, -2.766, 10.069], [-1.64, 4.504, 10.318], [-8.086, 2.605, 10.053], [-4.916, 2.709, 10.105], [-1.664, -1.018, 10.87], [-1.709, 2.56, 10.275], [-3.401, 5.401, 10.404], [-6.45, -3.837, 10.751], [-6.554, 0.058, 10.889], [-3.369, -0.081, 10.439], [-3.369, 1.889, 11.009], [-5.028, -1.091, 11.063], [-6.983, 1.905, 12.547], [-5.958, -4.137, 12.571], [-3.268, 4.87, 13.043], [-3.272, 2.208, 12.936], [-4.996, -1.524, 13.044], [-3.219, -0.123, 13.276], [-2.854, 7.108, 12.873], [-4.631, -3.252, 13.282], [-1.189, 2.274, 13.86], [-6.329, 1.354, 14.54], [-4.604, 2.534, 15.262], [-5.806, -0.699, 15.245], [-1.883, 7.368, 15.574], [-5.288, -3.75, 15.771], [-2.266, 4.461, 15.692], [-3.087, 0.199, 16.046], [-2.994, -2.592, 17.08], [-1.321, 2.289, 17.312], [-4.325, 0.457, 18.671], [-1.424, -0.454, 18.679], [-6.631, 3.256, 18.744], [-1.446, 5.361, 19.078], [-5.634, -2.182, 19.391], [-3.71, 3.372, 18.863], [-2.884, -2.198, 20.529], [-1.607, 1.876, 20.587], [-4.702, 2.475, 21.517], [-1.668, 7.541, 22.402], [-5.205, -3.653, 21.448], [-3.045, -0.006, 22.563], [-5.922, -0.937, 22.294], [-2.48, 4.555, 22.112], [-3.328, -2.914, 23.846], [-2.214, 2.42, 24.101]]}, "structure_relaxed_in_r2scan": {"lattice_angstrom": [[-1.594, 8.284, 0.0], [-6.377, -5.523, 0.0], [1.786, 3.753, 41.327]], "species": ["Si", "Si", "Gd", "Si", "Gd", "Gd", "Si", "Si", "N", "Gd", "Gd", "Gd", "Gd", "N", "N", "N", "N", "N", "N", "N", "Ga", "Ga", "Ga", "Ga", "Ga", "Ga", "Ga", "N", "N", "N", "N", "N", "N", "N", "Ga", "Ga", "Ga", "Ga", "Ga", "Ga", "Ga", "N", "N", "N", "N", "N", "N", "N", "Ga", "Ga", "Ga", "Ga", "Ga", "Ga", "Ga", "N", "N", "N", "N", "N", "N", "N", "Ga", "Ga", "Ga", "Ga", "Ga", "Ga", "Ga", "N", "N", "N", "N", "N", "N", "N", "Ga", "Ga", "Ga", "Ga", "Ga", "Ga", "Ga", "N", "N", "N", "N", "N", "N", "N", "Ga", "Ga", "Ga", "Ga", "Ga", "Ga", "Ga", "N", "N", "N", "N", "N", "N", "N", "Ga", "Ga", "Ga", "Ga", "Ga", "Ga", "Ga", "Ga", "Ga", "N", "N", "Ga", "N", "N", "Ga", "N", "Ga", "N", "Ga", "N", "Ga", "Ga", "Ga", "N", "Ga", "N", "N", "Ga", "N", "N", "Ga", "N", "N", "Ga", "Ga", "Gd", "N", "Gd", "N", "N", "Gd", "N", "Si", "Gd", "N", "Gd", "Gd", "Gd", "Si", "Si", "Si", "Gd", "Gd", "Gd", "Si", "Gd", "Gd", "Si", "Si", "Gd", "Gd", "Gd", "Gd", "Si", "Si", "Gd", "Si", "Gd", "Gd"], "cartesian_positions_angstrom": [[-7.662, -1.033, -16.95], [-5.329, 4.325, -16.393], [-0.046, 2.287, -15.63], [-1.637, 0.053, -15.899], [-2.981, 5.695, -15.093], [-3.692, 2.13, -15.522], [-6.389, -0.133, -15.104], [-5.564, 4.8, -14.04], [-3.959, 1.673, -13.333], [-2.209, 0.51, -12.781], [-6.111, 1.86, -12.85], [-6.061, -1.865, -12.457], [-3.388, 3.735, -12.355], [-1.587, 2.763, -10.894], [-6.327, 0.022, -10.839], [-7.957, 2.711, -10.816], [-3.212, 5.447, -10.675], [-4.858, -2.702, -10.653], [-4.821, 2.793, -10.7], [-3.121, -0.005, -10.675], [-6.395, -3.764, -10.092], [-1.561, 4.643, -10.07], [-1.548, -0.997, -10.087], [-3.21, 1.82, -10.044], [-4.721, -0.859, -10.026], [-4.884, 4.659, -10.016], [-6.404, 1.843, -9.998], [-1.57, 4.596, -8.112], [-6.394, -3.698, -8.115], [-3.186, 1.854, -8.097], [-1.581, -0.934, -8.099], [-4.778, -0.9, -8.074], [-4.804, 4.608, -8.065], [-6.381, 1.835, -8.07], [-3.186, 5.515, -7.479], [-1.588, 2.761, -7.47], [-3.166, -0.001, -7.469], [-4.806, -2.754, -7.471], [-4.783, 2.769, -7.458], [-0.013, -0.004, -7.454], [-6.371, -0.003, -7.442], [-4.79, -2.759, -5.508], [-6.379, 0.0, -5.494], [-3.183, 0.001, -5.507], [-4.782, 2.759, -5.502], [0.001, 0.001, -5.499], [-1.594, 2.762, -5.51], [-3.186, 5.518, -5.512], [-6.379, -3.68, -4.872], [-1.597, 4.6, -4.872], [-4.779, -0.92, -4.875], [-6.377, 1.843, -4.871], [-1.593, -0.925, -4.875], [-3.187, 1.84, -4.875], [-4.785, 4.604, -4.88], [-6.377, -3.682, -2.917], [-1.594, 4.602, -2.917], [-4.783, -0.92, -2.917], [-6.377, 1.841, -2.917], [-1.594, -0.92, -2.917], [-3.188, 1.841, -2.917], [-4.783, 4.602, -2.917], [-4.783, -2.761, -2.277], [-6.377, 0.0, -2.277], [-3.188, 0.0, -2.277], [-4.783, 2.761, -2.277], [0.0, 0.0, -2.277], [-1.594, 2.761, -2.277], [-3.188, 5.522, -2.277], [-4.783, -2.761, -0.32], [-6.377, 0.0, -0.32], [-3.188, 0.0, -0.32], [-4.783, 2.761, -0.32], [0.0, 0.0, -0.32], [-1.594, 2.761, -0.32], [-3.188, 5.522, -0.32], [-6.377, -3.682, 0.32], [-1.594, 4.602, 0.32], [-4.783, -0.92, 0.32], [-6.377, 1.841, 0.32], [-1.594, -0.92, 0.32], [-3.188, 1.841, 0.32], [-4.783, 4.602, 0.32], [-6.377, -3.682, 2.277], [-1.594, 4.602, 2.277], [-4.783, -0.92, 2.277], [-6.377, 1.841, 2.277], [-1.594, -0.92, 2.277], [-3.188, 1.841, 2.277], [-4.783, 4.602, 2.277], [-4.783, -2.761, 2.917], [-6.377, 0.0, 2.917], [-3.188, 0.0, 2.917], [-4.783, 2.761, 2.917], [0.0, 0.0, 2.917], [-1.594, 2.761, 2.917], [-3.188, 5.522, 2.917], [-4.782, -2.756, 4.865], [-6.375, -0.002, 4.888], [-3.186, -0.001, 4.862], [-4.78, 2.749, 4.892], [0.005, -0.006, 4.894], [-1.597, 2.755, 4.864], [-3.18, 5.525, 4.867], [-6.376, -3.671, 5.496], [-1.598, 4.589, 5.5], [-4.766, -0.916, 5.505], [-6.374, 1.833, 5.529], [-1.611, -0.92, 5.513], [-3.173, 1.824, 5.516], [-4.778, 4.609, 5.481], [-6.375, -0.123, 8.076], [-3.216, 0.01, 8.231], [-4.749, -0.915, 7.457], [-3.155, 1.817, 7.477], [-3.176, 5.531, 8.112], [-6.373, -3.656, 7.442], [-6.374, 1.828, 7.568], [-4.681, 2.829, 8.034], [-4.766, 4.63, 7.415], [-0.082, 0.043, 8.028], [-1.608, 4.58, 7.438], [-4.76, -2.756, 8.085], [-1.645, -0.905, 7.471], [-1.586, 2.763, 8.155], [-6.321, 1.828, 9.895], [-4.823, 4.667, 10.807], [-4.796, -2.729, 9.985], [-1.607, 4.604, 10.917], [-7.986, 2.746, 10.007], [-4.749, 2.821, 10.001], [-1.604, -0.969, 10.734], [-1.572, 2.745, 10.091], [-3.172, 5.523, 10.014], [-6.326, -3.686, 10.659], [-6.368, -0.036, 10.076], [-3.24, 0.036, 10.264], [-3.206, 1.984, 10.871], [-4.858, -0.999, 10.868], [-7.126, 2.101, 12.688], [-5.966, -3.938, 12.547], [-3.381, 5.114, 13.277], [-3.232, 2.269, 12.8], [-5.004, -1.302, 12.891], [-3.187, 0.076, 13.365], [-2.955, 7.224, 12.673], [-4.62, -3.038, 13.244], [-1.198, 2.821, 13.568], [-6.408, 1.628, 14.665], [-4.722, 2.819, 15.502], [-5.868, -0.462, 15.296], [-1.808, 7.631, 16.029], [-5.487, -3.449, 15.864], [-2.381, 4.784, 15.9], [-3.182, 0.4, 16.204], [-3.234, -2.342, 17.283], [-1.456, 2.573, 17.416], [-4.545, 0.75, 18.804], [-1.644, -0.16, 18.813], [-6.837, 3.509, 19.015], [-1.656, 5.61, 19.274], [-5.808, -1.93, 19.62], [-3.882, 3.624, 18.986], [-3.044, -1.845, 20.746], [-1.808, 2.141, 20.791], [-4.734, 2.832, 21.774], [-1.832, 7.859, 22.628], [-5.366, -3.355, 21.632], [-3.2, 0.305, 22.806], [-6.063, -0.608, 22.481], [-2.628, 4.87, 22.374], [-3.562, -2.644, 24.056], [-2.42, 2.713, 24.432]]}}], "notes_on_the_results": {"notes": ["in cell 1 the two interfaces together hold much more N than the semiconductor's formula gives, as the search could add and remove atoms; a real contact with less N to draw on could have another barrier", "at electron barriers under 0.29 eV the Fermi level is inside r²SCAN's own conduction band, whose electrons may hold the barrier up", "in its cell the two crystals have mixed, so the interface isn't abrupt: the barrier there is that of the mixed layer found, and not of the contact's own crystal and face, and the interface energy includes the heat of that reaction, as far as this thin cell and short search let it go", "the search could add or remove atoms at the chemical potentials given, as if from a reservoir, and the interface energy includes what that gained; had the two crystals been their only source, with pure elements left over, the same cells would give 0.75 J/m², or less if those elements reacted in turn"]}, "run_times": ["structure search with the learned potential PET-MAD (173 atoms): 934 s on 16 vCPUs (AMD EPYC).", "r²SCAN relaxation in our DFT code (173 atoms): 1,424 s on 16 vCPUs (AMD EPYC).", "r²SCAN single point in our DFT code (173 atoms): 1,944 s on 16 vCPUs (Intel Xeon)."]}